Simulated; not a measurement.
{"formula": "PdTi6N4", "space_group": "Cmcm", "property": "relaxed structure and formation energy", "method": {"name": "r²SCAN", "program": "dft", "known_error": "On compounds other than oxides and halides in our tests, it missed measured formation enthalpies by 0.06 eV per atom and volumes by 1.6% on average. Its competing phases and elements may have used any of our builds. Put on one zero, their energies agreed within 0.13 meV per atom in nine of ten, but about one magnetic run in fifty ended in another state."}, "notes": ["A learned potential took the relaxation's first steps, and DFT finished it. No distortion of lower symmetry was looked for, except any that an order of spins or orbitals brings, so the crystal may be unstable against one.", "The hull is built from a list of measured and predicted phases of these elements, in the same method. Most of those were relaxed by a learned potential and then loosely by DFT, which in a few left the potential's cell as it was.", "In our tests the cohesive energies of 22 transition metals missed by 0.4 eV per atom on average, and a compound carries its elements' errors in proportion.", "The states at the Fermi level are averaged over about 0.1 eV.", "A label such as Ti1 counts that element's sites, in the structure's order.", "The formation energy is relative to fcc Pd (ferromagnetic in r²SCAN, unlike the real metal; the moments lower that metal by about 10 meV per Pd atom), ω-Ti (lower in r²SCAN than its usual form) and N₂ molecules.", "Our list of phases has no other structure of this formula, so none was compared."], "values": {"formation_energy_eV_per_atom": -1.57, "energy_above_hull_meV_per_atom": 29, "cohesive_energy_eV_per_atom": 6.24, "band_gap_eV": 0.0, "states_at_fermi_level_per_eV_per_atom": 0.44, "unenhanced_sommerfeld_coefficient_mJ_per_K2_per_mol_of_atoms": 1.03, "density_g_per_cm3": 5.97, "volume_Å3_per_atom": 11.36, "magnetic_order": "none", "dimensions_of_bonding": 3, "is_polar": false, "nearest_neighbours_Å": {"Ti–N": 2.02, "Pd–Ti": 2.53}, "neighbours": {"Pd": "9 Ti (6 at 2.53 to 2.60 and 3 at 3.00 to 3.12 Å) and 2 Pd at 3.04 Å", "Ti1": "6 N (2 at 2.15 and 4 at 2.17 Å) and 12 Ti at 2.82 to 3.12 Å [TiN₆ octahedron]", "Ti2": "2 N at 2.13 Å (154° apart), 3 Pd (2 at 2.53 and 1 at 3.12 Å) and 10 Ti (4 at 2.88, 2 at 3.04 and 4 at 3.26 Å)", "Ti3": "5 N (1 at 2.06, 2 at 2.12 and 2 at 2.19 Å), 12 Ti at 2.86 to 3.26 Å and 1 Pd at 3.00 Å", "Ti4": "3 N (1 at 2.02 and 2 at 2.06 Å), 2 Pd at 2.60 Å and 10 Ti at 2.82 to 3.30 Å", "N1 and N2": "6 Ti at 2.02 to 2.19 Å"}, "lowest_mixture_of_other_formulas": [{"formula": "Ti6N5", "space_group": "C2/m", "share_of_atoms": 0.692, "formation_energy_eV_per_atom": -1.854, "structure_is_from": "Alexandria"}, {"formula": "Ti3PdN", "space_group": "Imma", "share_of_atoms": 0.245, "formation_energy_eV_per_atom": -1.123, "structure_is_from": "Alexandria"}, {"formula": "TiPd2", "space_group": "Immm", "share_of_atoms": 0.063, "formation_energy_eV_per_atom": -0.649, "structure_is_from": "the Materials Project"}], "energy_above_that_mixture_meV_per_atom": 29}, "structure": {"cell": {"a": 3.037, "b": 10.279, "c": 16.011}, "sites": [["Pd", "4c", 0, 0.1629, 0.25], ["Ti", "4a", 0, 0, 0], ["Ti", "4c", 0, 0.8599, 0.25], ["Ti", "8f", 0, 0.2785, 0.0777], ["Ti", "8f", 0, 0.4645, 0.6468], ["N", "8f", 0, 0.0932, 0.6203], ["N", "8f", 0, 0.3627, 0.5392]], "relaxed_in": "r²SCAN", "before_relaxation": {"source": "a calculated one from the Alexandria database", "space_group": "Cmcm", "cell": {"a": 3.056, "b": 10.33, "c": 16.095}, "sites": [["Pd", "4c", 0, 0.1629, 0.25], ["Ti", "4a", 0, 0, 0], ["Ti", "4c", 0, 0.8597, 0.25], ["Ti", "8f", 0, 0.2787, 0.0773], ["Ti", "8f", 0, 0.4651, 0.6462], ["N", "8f", 0, 0.0937, 0.6206], ["N", "8f", 0, 0.3624, 0.5394]]}}, "notes_on_the_results": {"notes": ["Through its 2 to 6 N, each Ti shares edges with 0 to 12 Ti, and corners with 6 to 10 Ti (Ti–N–Ti 87 to 179°). That count leaves out Pd.", "No lower state came from starting with parallel or opposed spins."]}, "run_times": {"relaxation_and_ground_state": ["The learned potential PET-MAD, first guess at the structure, which DFT may not use (22 atoms): 13 s on 4 vCPUs (Intel Xeon).", "r²SCAN single point, 2 runs (22 atoms): 26 s (160 k-points, light settings) and 42 s (40 k-points, spin-polarised) on 4 vCPUs (Intel Xeon).", "r²SCAN single point, 10 runs: from 9 s (22 atoms, 160 k-points, spin-polarised, light settings) to 31 s (22 atoms, 441 k-points) on 16 vCPUs, summing to 3.1 min.", "r²SCAN relaxation (22 atoms, 160 k-points, 6 steps): 21 s on 16 vCPUs (AMD EPYC).", "r²SCAN single point with band energies (22 atoms, 216 k-points, bands at 188 k-points): 23 s on 16 vCPUs (AMD EPYC).", "Together these used 67 vCPU-minutes."]}}